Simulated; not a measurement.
{"material": "ZrO2 with Ga on 6.25% of the cation sites and Nb on 6.25% of the cation sites, stress-free", "wanted": "its permittivity, stiffness and piezoelectric constants", "series": ["Fluorite oxides with 2 Ga on cation sites and 2 Nb on cation sites, in a cell of 32 formula units, stress-free: the host changes", "ZrO2 with 2 X on cation sites and 2 Nb on cation sites, in a cell of 32 formula units, stress-free: the element X changes", "ZrO2 with n Ga on cation sites and n Nb on cation sites, in a cell of 32 formula units, stress-free: the number n changes", "ZrO2 with 2 Ga on cation sites and 2 X on cation sites, in a cell of 32 formula units, stress-free: the element X changes"], "method": "Plane-wave PAW DFT in our DFT code, at 0 K, in a neutral periodic cell of 32 formula units, Zr28Ga2Nb2O64, with a smooth cutoff centred at 570 eV (510 in HSE06). Structures were searched with the learned potential PET-MAD, and relaxed on the forces of r²SCAN+rVV10. The cations are in one fixed quasi-random arrangement. The search for the tetragonal phase leans against forms in which Hf and Zr lose their eighth bond, so such a form can lie lower. The cell's edges are relaxed and its angles held, but for the monoclinic one. Values in r²SCAN, PBEsol, LDA and HSE06 are each relaxed again in that functional, on its own lattice. Gaps are between the last filled and the first empty level on four k-points that include Γ, after a search for lower electronic states. Optical permittivities and Born charges are by perturbation theory, on k-points that our DFT code refines. The ions' harmonic response, the stiffness and the Berry phases are by finite differences on the k-point (¼, ¼, ¼), and in HSE06 on those four points.", "definitions": "Permittivities are relative and at fixed strain, stiffnesses are at fixed field, and piezoelectric constants are the proper ones. All are those of one domain, with no part from moving walls, hopping defects or a change of phase. Axes 1, 2 and 3 are x, y and z, which lie along or near each cell's a, b and c. In the polar phase a is the long axis, and c points along the polarisation as counted from the fluorite structure. The tetragonal phase has a cell like the fluorite's, and its fourfold axis is that of its largest shift, which is usually a. d33f is along c, with the plane across it clamped. A mean is a third of the trace. The effective polar frequency is that at which one vibration with all the Born charges' strength would give the ions' part of the permittivity. The shifts are means along axis 3, for a field or a strain along it, and linearity is tested only there. Coordinations are Hoppe's effective ones.", "known_errors": ["Mean errors of r²SCAN+rVV10 against measurements at room temperature, with marks that were set beforehand: monoclinic and polar fluorites' static permittivity, 17% on 4 values (mark 25%); bulk yttria-stabilised zirconia's static permittivity, 21% on 4 values (mark 20%) and 44% on 1 change with doping, which misses; doped tetragonal and cubic films' static permittivity, 41% on 6 values (mark 25%), which misses; yttria-stabilised zirconia's optical permittivity, 9% on 1 value (mark 10%).", "For HfO2 and its alloys alone, the sizes were off by these amounts: static permittivity −31 to +145% (8 values).", "For ZrO2 and its alloys alone, the sizes were off by these amounts: static permittivity −11 to +27% (6 values); optical permittivity +9% (1 value).", "Laboratories differ by up to about half on these permittivities. Stiffnesses, piezoelectric constants, strained films and uncompensated vacancies weren't checked against measurements.", "Against denser k-meshes, in one or two doped cells, the semilocal permittivities, stiffnesses and e33 moved by 0.2% at most, and the shears' e by under 2%, but the one k-point splits tetragonal HfO2's two equal principal values by up to 6%.", "In 16 polar cells VASP, along our DFT code's patterns of shifts, differed on average by 2.9% in the ions' part of ε33, 3.7% in e33 and 0.6% in C33.", "In 3 doped hafnias, the standard deviation between two or three quasi-random arrangements was 0 to 2% in the monoclinic phase's mean static permittivity, 1 to 5% in the polar one's, 18 to 39% in the tetragonal one's and 7 to 43% in e33.", "In 5 doped zirconias, the standard deviation between two or three quasi-random arrangements was 0 to 1% in the monoclinic phase's mean static permittivity, 1 to 10% in the polar one's, 2 to 7% in the tetragonal one's and 3 to 32% in e33."], "doubts": ["Some of these results are doubtful; see the notes after them."], "phases": {"polar orthorhombic (Pca2₁)": {"mean_static_permittivity": {"r²SCAN+rVV10": 26.5, "r²SCAN": 27.8, "PBEsol": 27.8, "LDA": 25.8, "HSE06": 27.1}, "static_permittivity_11_22_33": {"r²SCAN+rVV10": [21.2, 28.7, 29.7], "r²SCAN": [21.5, 30.5, 31.4], "PBEsol": [22.6, 30.7, 30.2], "LDA": [21.4, 28.2, 27.9], "HSE06": [20.9, 29.8, 30.5]}, "mean_optical_permittivity": {"r²SCAN+rVV10": 5.1, "r²SCAN": 5.08, "PBEsol": 5.58, "LDA": 5.57, "HSE06": 4.71}, "e33_C_per_m2": {"r²SCAN+rVV10": -1.87, "r²SCAN": -1.78, "PBEsol": -1.73, "LDA": -1.92, "HSE06": -1.77}, "e31_C_per_m2": {"r²SCAN+rVV10": -2.5, "r²SCAN": -2.89, "PBEsol": -2.28, "LDA": -1.79, "HSE06": -3.08}, "e32_C_per_m2": {"r²SCAN+rVV10": -2.28, "r²SCAN": -2.3, "PBEsol": -2.09, "LDA": -2.0, "HSE06": -2.24}, "e15_C_per_m2": {"r²SCAN+rVV10": -0.36, "r²SCAN": -0.45, "PBEsol": -0.35, "LDA": -0.25, "HSE06": -0.51}, "e24_C_per_m2": {"r²SCAN+rVV10": 0.89, "r²SCAN": 0.92, "PBEsol": 0.94, "LDA": 0.93, "HSE06": 0.79}, "d33_pm_per_V": {"r²SCAN+rVV10": -2.4, "r²SCAN": -1.9, "PBEsol": -2.3, "LDA": -3.2, "HSE06": -1.9}, "d31_pm_per_V": {"r²SCAN+rVV10": -5.8, "r²SCAN": -8.5, "PBEsol": -5.3, "LDA": -2.7, "HSE06": -10.2}, "d32_pm_per_V": {"r²SCAN+rVV10": -3.5, "r²SCAN": -3.3, "PBEsol": -3.3, "LDA": -3.2, "HSE06": -2.8}, "d15_pm_per_V": {"r²SCAN+rVV10": -4.8, "r²SCAN": -6.9, "PBEsol": -4.9, "LDA": -3.0, "HSE06": -8.5}, "d24_pm_per_V": {"r²SCAN+rVV10": 11.5, "r²SCAN": 12.2, "PBEsol": 13.0, "LDA": 12.1, "HSE06": 10.1}, "d33f_pm_per_V": {"r²SCAN+rVV10": -5.0, "r²SCAN": -4.8, "PBEsol": -4.78, "LDA": -5.11, "HSE06": -4.68}, "C11_C22_C33_GPa": {"r²SCAN+rVV10": [321, 368, 375], "r²SCAN": [287, 366, 377], "PBEsol": [317, 358, 363], "LDA": [363, 376, 375], "HSE06": [272, 380, 388]}, "C23_C13_C12_GPa": {"r²SCAN+rVV10": [123, 92, 118], "r²SCAN": [123, 81, 105], "PBEsol": [122, 96, 121], "LDA": [129, 114, 145], "HSE06": [125, 73, 100]}, "C44_C55_C66_GPa": {"r²SCAN+rVV10": [79, 75, 110], "r²SCAN": [77, 66, 103], "PBEsol": [74, 71, 105], "LDA": [78, 82, 116], "HSE06": [80, 61, 102]}, "Hill_bulk_and_shear_moduli_GPa": {"r²SCAN+rVV10": [191, 99], "r²SCAN": [180, 94], "PBEsol": [190, 94], "LDA": [210, 102], "HSE06": [177, 94]}, "gap_eV": {"r²SCAN+rVV10": 3.63, "r²SCAN": 3.63, "PBEsol": 3.19, "LDA": 3.21, "HSE06": 4.84}, "lattice_constants_A": {"r²SCAN+rVV10": [5.275, 5.03, 5.064], "r²SCAN": [5.296, 5.042, 5.077], "PBEsol": [5.26, 5.023, 5.053], "LDA": [5.211, 4.988, 5.013], "HSE06": [5.282, 5.027, 5.063]}, "what_explains_them_in_r²SCAN+rVV10": {"volume_per_cation_site_A3": 33.59, "density_g_per_cm3": 6.031, "by_element": {"Ga": {"coordination": 5.5, "bond_A": 2.015, "bader_charge_e": 2.02, "mean_born_charge_e": 3.64, "shift_against_O_pm_per_MV_per_cm": 0.65, "shift_against_O_pm_per_percent_of_strain": -0.7}, "Zr": {"coordination": 6.6, "bond_A": 2.139, "bader_charge_e": 2.69, "mean_born_charge_e": 5.38, "shift_against_O_pm_per_MV_per_cm": 1.05, "shift_against_O_pm_per_percent_of_strain": -1.37}, "Nb": {"coordination": 6.3, "bond_A": 2.033, "bader_charge_e": 2.88, "mean_born_charge_e": 6.23, "shift_against_O_pm_per_MV_per_cm": 0.89, "shift_against_O_pm_per_percent_of_strain": -0.89}, "O": {"coordination": 3.3, "bond_A": 2.122, "bader_charge_e": -1.33, "mean_born_charge_e": -2.66}}, "largest_shear_stress_that_the_held_shape_leaves_GPa": 1.2, "anions'_mean_polar_shift_A": 0.259, "effective_polar_frequency_per_cm": 297, "ions'_part_of_the_permittivity_33": {"linear": 24.6, "between fields of ±1 MV/cm": 24.7}, "with_the_ions_clamped": {"e33_C_per_m2": 0.64, "C33_GPa": 431}, "ions'_part_of_e33_C_per_m2": {"linear": -2.5, "between strains of ±0.5%": -2.51}}}, "tetragonal (P4₂/nmc)": {"mean_static_permittivity": {"r²SCAN+rVV10": 56.5, "r²SCAN": 50.7, "PBEsol": 63.8, "LDA": 44.9, "HSE06": 45.5}, "static_permittivity's_principal_values": {"r²SCAN+rVV10": [17.9, 70.8, 80.8], "r²SCAN": [17.8, 56.0, 78.2], "PBEsol": [19.2, 77.6, 94.7], "LDA": [19.6, 52.4, 62.6], "HSE06": [18.0, 47.9, 70.8]}, "mean_optical_permittivity": {"r²SCAN+rVV10": 5.11, "r²SCAN": 5.06, "PBEsol": 5.59, "LDA": 5.62, "HSE06": 4.7}, "gap_eV": {"r²SCAN+rVV10": 3.65, "r²SCAN": 3.68, "PBEsol": 3.23, "LDA": 3.16, "HSE06": 4.91}, "lattice_constants_A": {"r²SCAN+rVV10": [5.228, 5.059, 5.064], "r²SCAN": [5.264, 5.074, 5.077], "PBEsol": [5.206, 5.049, 5.054], "LDA": [5.127, 5.01, 5.018], "HSE06": [5.252, 5.061, 5.064]}, "share_of_Hf_and_Zr_with_eight_bonds_of_those_that_vacancies_allow": {"r²SCAN+rVV10": 0.96, "r²SCAN": 0.79, "PBEsol": 0.96, "LDA": 1.0, "HSE06": 0.71}, "no_value": {"r²SCAN+rVV10": "It's unstable against some strain, so nothing that rests on its stiffness is given."}, "what_explains_them_in_r²SCAN+rVV10": {"volume_per_cation_site_A3": 33.49, "density_g_per_cm3": 6.049, "by_element": {"Ga": {"coordination": 4.0, "bond_A": 1.888, "bader_charge_e": 2.0, "mean_born_charge_e": 3.35, "shift_against_O_pm_per_MV_per_cm": 2.28}, "Zr": {"coordination": 6.4, "bond_A": 2.14, "bader_charge_e": 2.7, "mean_born_charge_e": 5.44, "shift_against_O_pm_per_MV_per_cm": 2.91}, "Nb": {"coordination": 5.4, "bond_A": 1.988, "bader_charge_e": 2.87, "mean_born_charge_e": 6.33, "shift_against_O_pm_per_MV_per_cm": 4.17}, "O": {"coordination": 3.0, "bond_A": 2.108, "bader_charge_e": -1.33, "mean_born_charge_e": -2.68}}, "largest_shear_stress_that_the_held_shape_leaves_GPa": 0.3, "anions'_mean_tetragonal_shift_along_a_b_c_A": [0.31, 0.01, 0.04], "effective_polar_frequency_per_cm": 193, "ions'_part_of_the_permittivity_33": {"linear": 75.5, "between fields of ±1 MV/cm": 71.4}}}, "monoclinic (P2₁/c)": {"mean_static_permittivity": {"r²SCAN+rVV10": 20.7, "r²SCAN": 21.0, "PBEsol": 21.6, "LDA": 20.5, "HSE06": 20.3}, "static_permittivity's_principal_values": {"r²SCAN+rVV10": [16.8, 21.8, 23.4], "r²SCAN": [17.2, 22.1, 23.8], "PBEsol": [17.7, 22.7, 24.6], "LDA": [16.7, 21.5, 23.2], "HSE06": [16.8, 21.2, 23.0]}, "mean_optical_permittivity": {"r²SCAN+rVV10": 4.95, "r²SCAN": 4.91, "PBEsol": 5.38, "LDA": 5.38, "HSE06": 4.56}, "Hill_bulk_and_shear_moduli_GPa": {"r²SCAN+rVV10": [177, 83]}, "gap_eV": {"r²SCAN+rVV10": 3.54, "r²SCAN": 3.57, "PBEsol": 3.11, "LDA": 3.11, "HSE06": 4.76}, "lattice_constants_A": {"r²SCAN+rVV10": [5.308, 5.11, 5.178], "r²SCAN": [5.342, 5.13, 5.172], "PBEsol": [5.302, 5.105, 5.166], "LDA": [5.24, 5.062, 5.14], "HSE06": [5.328, 5.123, 5.151]}, "what_explains_them_in_r²SCAN+rVV10": {"angles_deg": [90.0, 90.0, 98.9], "volume_per_cation_site_A3": 34.68, "density_g_per_cm3": 5.84, "by_element": {"Ga": {"coordination": 5.4, "bond_A": 2.003, "bader_charge_e": 2.02, "mean_born_charge_e": 3.69, "shift_against_O_pm_per_MV_per_cm": 0.84}, "Zr": {"coordination": 6.6, "bond_A": 2.135, "bader_charge_e": 2.68, "mean_born_charge_e": 5.31, "shift_against_O_pm_per_MV_per_cm": 0.59}, "Nb": {"coordination": 6.5, "bond_A": 2.038, "bader_charge_e": 2.88, "mean_born_charge_e": 6.33, "shift_against_O_pm_per_MV_per_cm": 0.66}, "O": {"coordination": 3.3, "bond_A": 2.122, "bader_charge_e": -1.33, "mean_born_charge_e": -2.64}}, "largest_shear_stress_that_the_held_shape_leaves_GPa": 0.8, "effective_polar_frequency_per_cm": 342, "ions'_part_of_the_permittivity_33": {"linear": 16.7, "between fields of ±1 MV/cm": 16.8}}}}, "changes": {"from": "ZrO2, stress-free", "the polar phase's mean static permittivity": {"r²SCAN+rVV10": 1.5, "r²SCAN": 2.0, "PBEsol": 1.4, "LDA": 1.3, "HSE06": 2.3, "methods_agree_on_the_sign": "yes"}, "the polar phase's e33, in C/m²": {"r²SCAN+rVV10": -0.21, "r²SCAN": -0.3, "PBEsol": -0.17, "LDA": -0.14, "HSE06": -0.36, "methods_agree_on_the_sign": "yes"}, "the polar phase's d33 with its plane clamped, in pm/V": {"r²SCAN+rVV10": -0.57, "r²SCAN": -0.9, "PBEsol": -0.49, "LDA": -0.35, "HSE06": -1.12, "methods_agree_on_the_sign": "yes"}, "the tetragonal phase's mean static permittivity": {"r²SCAN+rVV10": 7.8, "r²SCAN": -6.1, "PBEsol": 12.3, "LDA": 4.7, "HSE06": -6.8, "methods_agree_on_the_sign": "no"}, "the monoclinic phase's mean static permittivity": {"r²SCAN+rVV10": 0.9, "r²SCAN": 0.9, "PBEsol": 1.0, "LDA": 1.0, "HSE06": 1.1, "methods_agree_on_the_sign": "yes"}}, "r²SCAN+rVV10_structure_of_the_polar_phase": {"cell_A": [[10.549, 0.0, 0.0], [0.0, 10.06, 0.0], [0.0, 0.0, 10.127]], "fractional_positions": {"Ga": "0.9758 0.0016 0.9893; 0.4705 0.5049 0.4895", "Zr": "0.9831 0.9891 0.5033; 0.0146 0.7620 0.7566; 0.0153 0.7627 0.2476; 0.9868 0.4897 0.9995; 0.9902 0.4929 0.4993; 0.0162 0.2540 0.7480; 0.0157 0.2517 0.2459; 0.7624 0.9893 0.7521; 0.7684 0.9940 0.2471; 0.7390 0.7591 0.0015; 0.7334 0.7526 0.4997; 0.7673 0.4938 0.2525; 0.7316 0.2567 0.0060; 0.7385 0.2587 0.5015; 0.4902 0.9934 0.9966; 0.4870 0.9908 0.5036; 0.5116 0.7498 0.7436; 0.5160 0.7580 0.2503; 0.4848 0.4899 0.0053; 0.5159 0.2622 0.7490; 0.2646 0.9903 0.7545; 0.2657 0.9905 0.2463; 0.2367 0.7577 0.0010; 0.2331 0.7591 0.5013; 0.2686 0.4916 0.7482; 0.2628 0.4913 0.2510; 0.2326 0.2506 0.9984; 0.2383 0.2573 0.4988", "Nb": "0.7687 0.4896 0.7516; 0.5145 0.2649 0.2612", "O": "0.8604 0.8521 0.8702; 0.8832 0.8528 0.6235; 0.8631 0.8559 0.3719; 0.8952 0.8665 0.1178; 0.9312 0.5862 0.8183; 0.8151 0.5855 0.5801; 0.9316 0.5942 0.3257; 0.8192 0.5917 0.0744; 0.8572 0.3585 0.8706; 0.8940 0.3590 0.6244; 0.8631 0.3587 0.3746; 0.8858 0.3562 0.1230; 0.9304 0.0900 0.8226; 0.8168 0.0917 0.5769; 0.9283 0.0944 0.3289; 0.8191 0.0939 0.0720; 0.6129 0.8808 0.8716; 0.6339 0.8874 0.6227; 0.6149 0.8976 0.3728; 0.6413 0.8929 0.1223; 0.6873 0.6444 0.8165; 0.5656 0.6480 0.5666; 0.6835 0.6599 0.3202; 0.5704 0.6565 0.0711; 0.6161 0.3954 0.8802; 0.6582 0.3815 0.6426; 0.6016 0.3933 0.3892; 0.6323 0.3915 0.1362; 0.6758 0.1501 0.8355; 0.5709 0.1565 0.5744; 0.6798 0.1692 0.3165; 0.5642 0.1606 0.0853; 0.3638 0.8556 0.8740; 0.3846 0.8565 0.6250; 0.3655 0.8620 0.3742; 0.3950 0.8576 0.1222; 0.4325 0.5905 0.8278; 0.3182 0.5948 0.5722; 0.4307 0.5920 0.3210; 0.3172 0.5867 0.0738; 0.3647 0.3541 0.8752; 0.3989 0.3679 0.6194; 0.3651 0.3545 0.3706; 0.3909 0.3483 0.1303; 0.4336 0.0911 0.8198; 0.3197 0.0918 0.5724; 0.4382 0.1050 0.3210; 0.3189 0.0856 0.0665; 0.1079 0.8978 0.8889; 0.1334 0.8934 0.6312; 0.1130 0.8948 0.3788; 0.1509 0.8760 0.1373; 0.1816 0.6599 0.8211; 0.0663 0.6597 0.5751; 0.1803 0.6556 0.3271; 0.0681 0.6527 0.0726; 0.1126 0.3909 0.8727; 0.1422 0.3914 0.6227; 0.1138 0.3902 0.3723; 0.1368 0.3861 0.1224; 0.1841 0.1597 0.8181; 0.0689 0.1572 0.5702; 0.1845 0.1573 0.3199; 0.0677 0.1444 0.0708"}}, "notes_on_the_results": {"doubts": ["In r²SCAN and HSE06 the tetragonal cell has distorted with the cell's own period, and only 71 to 79% of the Hf and Zr that could have eight bonds keep them. That can halve its permittivity. The other methods are in a less distorted form.", "In r²SCAN+rVV10 the tetragonal cell would deform if it were wholly free, so its permittivity is only that of a held cell. The other methods weren't tested for that."]}, "run_times": ["one phase's search with PET-MAD, and its r²SCAN+rVV10 relaxations in our DFT code, 6 runs (96 atoms): 156 to 256 s each on 8 vCPUs (AMD EPYC).", "r²SCAN+rVV10 relaxations and responses to fields and strains, for 3 phases, in our DFT code (96 atoms): 2,149 s on 16 vCPUs (AMD EPYC).", "the phases relaxed again in r²SCAN, in our DFT code, with steps from PET-MAD (96 atoms): 155 s on 8 vCPUs (AMD EPYC).", "r²SCAN relaxations and responses to fields and strains, for 3 phases, in our DFT code (96 atoms): 1,179 s on 16 vCPUs (AMD EPYC).", "the phases relaxed again in PBEsol, in our DFT code, with steps from PET-MAD (96 atoms): 90 s on 8 vCPUs (AMD EPYC).", "PBEsol relaxations and responses to fields and strains, for 3 phases, in our DFT code (96 atoms): 920 s on 16 vCPUs (AMD EPYC).", "the phases relaxed again in LDA, in our DFT code, with steps from PET-MAD (96 atoms): 162 s on 8 vCPUs (AMD EPYC).", "LDA relaxations and responses to fields and strains, for 3 phases, in our DFT code (96 atoms): 859 s on 16 vCPUs (AMD EPYC).", "HSE06 relaxations and responses to fields and strains, for 3 phases, in our DFT code (96 atoms): 338 s on one H200."]}